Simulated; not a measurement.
{"series": "A free film of Hf0.5Zr0.5O2 with faces that come from the fluorite cube's {111}, 5 layers of cations thick, at its crystal's own lattice, with 1 × (O added as a peroxide) on each face of the cell", "what_changes": "the phase and its face", "about": "These values are gathered from the members' own records, and the series may have further members that aren't given here. A pair of members is compared in the methods that have both. The methods disagree on it if two put it in opposite orders, each by more than any stated margin, and it's otherwise too close to tell if one is within that margin. Signs are counted likewise. A percentage is null where the mean size is within the margin. Agreement between methods doesn't show that they're right.", "quantities": [{"quantity": "the mean surface energy of its two faces, against free O2 at 0 K, in J/m²", "methods_and_checks": ["Single points, in VASP unless another code is named, on r²SCAN+rVV10 structures that the learned potential PET-MAD searched, at 0 K with static nuclei. One-shot HSE06 is HSE06's energy and levels on r²SCAN+rVV10's orbitals, without self-consistency. It hasn't been checked against measurements. A search with twice the effort, from another seed, found a lower form, by over 0.02 J/m², in 3 of 34 films with an ending or moved ions that keep their phase. The largest gain was 0.09 J/m², or 8% of their mean surface energy. The records give the forms so found, but a film with no such start may have missed as much."], "members": [{"member": "monoclinic (P2₁/c), (-111)", "r²SCAN+rVV10": 1.487, "r²SCAN": 1.292, "PBEsol": 1.165, "LDA": 1.263, "one-shot HSE06": 1.218}, {"member": "monoclinic (P2₁/c), (111)", "r²SCAN+rVV10": 1.711, "r²SCAN": 1.515, "PBEsol": 1.397, "LDA": 1.53, "one-shot HSE06": 1.448}, {"member": "polar orthorhombic (Pca2₁), (111)", "note": "A film that we count as having left this phase is 0.02 J/m² lower in r²SCAN+rVV10. Its faces have over 11 μC/cm² of uncancelled charge."}, {"member": "tetragonal (P4₂/nmc), (101)", "note": "The bare film that its change counts from is only metastable, 0.03 J/m² over one that has left the phase, in r²SCAN+rVV10.", "r²SCAN+rVV10": 1.461, "r²SCAN": 1.26, "PBEsol": 1.149, "LDA": 1.266, "one-shot HSE06": 1.183}], "agreement": {"margin": 0.02, "all methods": {"on_each_member's_sign": {"agree": 3, "disagree": 0}, "on_each_pair's_order": {"agree": 2, "disagree": 0, "too_close_to_tell": 1}}, "r²SCAN against r²SCAN+rVV10": {"on_each_member's_sign": {"agree": 3, "disagree": 0}, "on_each_pair's_order": {"agree": 3, "disagree": 0}, "mean_difference": -0.197, "mean_absolute_difference_as_percent_of_the_mean_size": 12.7, "mean_absolute_difference_in_changes_between_members_as_percent_of_their_mean_size": 2.4}, "PBEsol against r²SCAN+rVV10": {"on_each_member's_sign": {"agree": 3, "disagree": 0}, "on_each_pair's_order": {"agree": 2, "disagree": 0, "too_close_to_tell": 1}, "mean_difference": -0.316, "mean_absolute_difference_as_percent_of_the_mean_size": 20.3, "mean_absolute_difference_in_changes_between_members_as_percent_of_their_mean_size": 4.0}, "LDA against r²SCAN+rVV10": {"on_each_member's_sign": {"agree": 3, "disagree": 0}, "on_each_pair's_order": {"agree": 2, "disagree": 0, "too_close_to_tell": 1}, "mean_difference": -0.2, "mean_absolute_difference_as_percent_of_the_mean_size": 12.9, "mean_absolute_difference_in_changes_between_members_as_percent_of_their_mean_size": 17.2}, "one-shot HSE06 against r²SCAN+rVV10": {"on_each_member's_sign": {"agree": 3, "disagree": 0}, "on_each_pair's_order": {"agree": 3, "disagree": 0}, "mean_difference": -0.27, "mean_absolute_difference_as_percent_of_the_mean_size": 17.4, "mean_absolute_difference_in_changes_between_members_as_percent_of_their_mean_size": 6.0}}}, {"quantity": "the film's energy over the compound's usual crystal, against free O2 at 0 K, in meV per cation", "methods_and_checks": ["Single points, in VASP unless another code is named, on r²SCAN+rVV10 structures that the learned potential PET-MAD searched, at 0 K with static nuclei. One-shot HSE06 is HSE06's energy and levels on r²SCAN+rVV10's orbitals, without self-consistency. It hasn't been checked against measurements. A search with twice the effort, from another seed, found a lower form, by over 0.02 J/m², in 3 of 34 films with an ending or moved ions that keep their phase. The largest gain was 0.09 J/m², or 8% of their mean surface energy. The records give the forms so found, but a film with no such start may have missed as much."], "members": [{"member": "monoclinic (P2₁/c), (-111)", "r²SCAN+rVV10": 408.2, "r²SCAN": 354.6, "PBEsol": 319.8, "LDA": 346.7, "one-shot HSE06": 334.3}, {"member": "monoclinic (P2₁/c), (111)", "r²SCAN+rVV10": 523.1, "r²SCAN": 463.1, "PBEsol": 427.1, "LDA": 467.8, "one-shot HSE06": 442.6}, {"member": "polar orthorhombic (Pca2₁), (111)", "note": "A film that we count as having left this phase is 0.02 J/m² lower in r²SCAN+rVV10. Its faces have over 11 μC/cm² of uncancelled charge.", "r²SCAN+rVV10": 517.7, "r²SCAN": 473.1, "PBEsol": 443.1, "LDA": 470.9, "one-shot HSE06": 466.5}, {"member": "tetragonal (P4₂/nmc), (101)", "note": "The bare film that its change counts from is only metastable, 0.03 J/m² over one that has left the phase, in r²SCAN+rVV10.", "r²SCAN+rVV10": 506.0, "r²SCAN": 468.5, "PBEsol": 429.9, "LDA": 440.8, "one-shot HSE06": 458.9}], "agreement": {"margin": 3.0, "all methods": {"on_each_member's_sign": {"agree": 4, "disagree": 0}, "on_each_pair's_order": {"agree": 4, "disagree": 2}}, "r²SCAN against r²SCAN+rVV10": {"on_each_member's_sign": {"agree": 4, "disagree": 0}, "on_each_pair's_order": {"agree": 4, "disagree": 2}, "mean_difference": -48.9, "mean_absolute_difference_as_percent_of_the_mean_size": 10.0, "mean_absolute_difference_in_changes_between_members_as_percent_of_their_mean_size": 21.5}, "PBEsol against r²SCAN+rVV10": {"on_each_member's_sign": {"agree": 4, "disagree": 0}, "on_each_pair's_order": {"agree": 4, "disagree": 1, "too_close_to_tell": 1}, "mean_difference": -83.8, "mean_absolute_difference_as_percent_of_the_mean_size": 17.1, "mean_absolute_difference_in_changes_between_members_as_percent_of_their_mean_size": 21.5}, "LDA against r²SCAN+rVV10": {"on_each_member's_sign": {"agree": 4, "disagree": 0}, "on_each_pair's_order": {"agree": 5, "disagree": 1}, "mean_difference": -57.2, "mean_absolute_difference_as_percent_of_the_mean_size": 11.7, "mean_absolute_difference_in_changes_between_members_as_percent_of_their_mean_size": 17.2}, "one-shot HSE06 against r²SCAN+rVV10": {"on_each_member's_sign": {"agree": 4, "disagree": 0}, "on_each_pair's_order": {"agree": 4, "disagree": 2}, "mean_difference": -63.2, "mean_absolute_difference_as_percent_of_the_mean_size": 12.9, "mean_absolute_difference_in_changes_between_members_as_percent_of_their_mean_size": 34.5}}}, {"quantity": "the film's gap, in eV", "methods_and_checks": ["Single points, in VASP unless another code is named, on r²SCAN+rVV10 structures that the learned potential PET-MAD searched, at 0 K with static nuclei. One-shot HSE06 is HSE06's energy and levels on r²SCAN+rVV10's orbitals, without self-consistency. The crystals' ionisation energies in HSE06, one-shot or self-consistent, against 9 from photoemission on oxides and GaN: 7% off on average (our mark is 10%), and 3 are too large in size; the changes between them are 71% off (mark 50%), and 24 of 27 go the right way. This missed our marks. A search with twice the effort, from another seed, found a lower form, by over 0.02 J/m², in 3 of 34 films with an ending or moved ions that keep their phase. The largest gain was 0.09 J/m², or 8% of their mean surface energy. The records give the forms so found, but a film with no such start may have missed as much. One-shot gaps are wider than self-consistent ones by 10% in TiO2, 32% in CeO2, and within 5% of them in our other compounds that had both."], "members": [{"member": "monoclinic (P2₁/c), (-111)", "r²SCAN+rVV10": 4.08, "one-shot HSE06": 5.41}, {"member": "monoclinic (P2₁/c), (111)", "r²SCAN+rVV10": 3.49, "one-shot HSE06": 4.84}, {"member": "polar orthorhombic (Pca2₁), (111)", "note": "A film that we count as having left this phase is 0.02 J/m² lower in r²SCAN+rVV10. Its faces have over 11 μC/cm² of uncancelled charge.", "r²SCAN+rVV10": 2.02, "one-shot HSE06": 3.48}, {"member": "tetragonal (P4₂/nmc), (101)", "note": "The bare film that its change counts from is only metastable, 0.03 J/m² over one that has left the phase, in r²SCAN+rVV10.", "r²SCAN+rVV10": 3.42, "one-shot HSE06": 4.83}], "agreement": {"margin": 0.05, "one-shot HSE06 against r²SCAN+rVV10": {"on_each_member's_sign": {"agree": 4, "disagree": 0}, "on_each_pair's_order": {"agree": 5, "disagree": 0, "too_close_to_tell": 1}, "mean_difference": 1.39, "mean_absolute_difference_as_percent_of_the_mean_size": 42.7, "mean_absolute_difference_in_changes_between_members_as_percent_of_their_mean_size": 7.2}}}, {"quantity": "the crystal's ionisation energy through the film's faces, as their mean, in eV", "methods_and_checks": ["Single points, in VASP unless another code is named, on r²SCAN+rVV10 structures that the learned potential PET-MAD searched, at 0 K with static nuclei. One-shot HSE06 is HSE06's energy and levels on r²SCAN+rVV10's orbitals, without self-consistency. The crystals' ionisation energies in HSE06, one-shot or self-consistent, against 9 from photoemission on oxides and GaN: 7% off on average (our mark is 10%), and 3 are too large in size; the changes between them are 71% off (mark 50%), and 24 of 27 go the right way. This missed our marks. A search with twice the effort, from another seed, found a lower form, by over 0.02 J/m², in 3 of 34 films with an ending or moved ions that keep their phase. The largest gain was 0.09 J/m², or 8% of their mean surface energy. The records give the forms so found, but a film with no such start may have missed as much. One-shot gaps are wider than self-consistent ones by 10% in TiO2, 32% in CeO2, and within 5% of them in our other compounds that had both."], "members": [{"member": "monoclinic (P2₁/c), (-111)", "r²SCAN+rVV10": 7.41, "one-shot HSE06": 8.14}, {"member": "monoclinic (P2₁/c), (111)", "r²SCAN+rVV10": 7.52, "one-shot HSE06": 8.25}, {"member": "polar orthorhombic (Pca2₁), (111)", "note": "A film that we count as having left this phase is 0.02 J/m² lower in r²SCAN+rVV10. Its faces have over 11 μC/cm² of uncancelled charge."}, {"member": "tetragonal (P4₂/nmc), (101)", "note": "The bare film that its change counts from is only metastable, 0.03 J/m² over one that has left the phase, in r²SCAN+rVV10.", "r²SCAN+rVV10": 8.25, "one-shot HSE06": 8.95}], "agreement": {"margin": 0.05, "one-shot HSE06 against r²SCAN+rVV10": {"on_each_member's_sign": {"agree": 3, "disagree": 0}, "on_each_pair's_order": {"agree": 3, "disagree": 0}, "mean_difference": 0.72, "mean_absolute_difference_as_percent_of_the_mean_size": 9.3, "mean_absolute_difference_in_changes_between_members_as_percent_of_their_mean_size": 3.6}}}, {"quantity": "the energy of the change from the bare film, against free O2 at 0 K, in eV for each (O added as a peroxide)", "methods_and_checks": ["Single points, in VASP unless another code is named, on r²SCAN+rVV10 structures that the learned potential PET-MAD searched, at 0 K with static nuclei. One-shot HSE06 is HSE06's energy and levels on r²SCAN+rVV10's orbitals, without self-consistency. It hasn't been checked against measurements. A search with twice the effort, from another seed, found a lower form, by over 0.02 J/m², in 3 of 34 films with an ending or moved ions that keep their phase. The largest gain was 0.09 J/m², or 8% of their mean surface energy. The records give the forms so found, but a film with no such start may have missed as much."], "members": [{"member": "monoclinic (P2₁/c), (-111)", "r²SCAN+rVV10": 0.161, "r²SCAN": 0.263, "PBEsol": 0.106, "LDA": -0.215, "one-shot HSE06": 0.373}, {"member": "monoclinic (P2₁/c), (111)", "r²SCAN+rVV10": 0.206, "r²SCAN": 0.319, "PBEsol": 0.175, "LDA": -0.148, "one-shot HSE06": 0.47}, {"member": "polar orthorhombic (Pca2₁), (111)", "note": "A film that we count as having left this phase is 0.02 J/m² lower in r²SCAN+rVV10. Its faces have over 11 μC/cm² of uncancelled charge.", "r²SCAN+rVV10": 0.081, "r²SCAN": 0.18, "PBEsol": 0.054, "LDA": -0.229, "one-shot HSE06": 0.334}, {"member": "tetragonal (P4₂/nmc), (101)", "note": "The bare film that its change counts from is only metastable, 0.03 J/m² over one that has left the phase, in r²SCAN+rVV10.", "r²SCAN+rVV10": -0.13, "r²SCAN": -0.046, "PBEsol": -0.192, "LDA": -0.502, "one-shot HSE06": 0.01}], "agreement": {"margin": 0.03, "all methods": {"on_each_member's_sign": {"agree": 0, "disagree": 3, "too_close_to_tell": 1}, "on_each_pair's_order": {"agree": 5, "disagree": 0, "too_close_to_tell": 1}}, "r²SCAN against r²SCAN+rVV10": {"on_each_member's_sign": {"agree": 4, "disagree": 0}, "on_each_pair's_order": {"agree": 6, "disagree": 0}, "mean_difference": 0.0995, "mean_absolute_difference_as_percent_of_the_mean_size": 68.9, "mean_absolute_difference_in_changes_between_members_as_percent_of_their_mean_size": 8.3}, "PBEsol against r²SCAN+rVV10": {"on_each_member's_sign": {"agree": 4, "disagree": 0}, "on_each_pair's_order": {"agree": 6, "disagree": 0}, "mean_difference": -0.0438, "mean_absolute_difference_as_percent_of_the_mean_size": 30.3, "mean_absolute_difference_in_changes_between_members_as_percent_of_their_mean_size": 11.9}, "LDA against r²SCAN+rVV10": {"on_each_member's_sign": {"agree": 1, "disagree": 3}, "on_each_pair's_order": {"agree": 5, "disagree": 0, "too_close_to_tell": 1}, "mean_difference": -0.353, "mean_absolute_difference_as_percent_of_the_mean_size": 244.3, "mean_absolute_difference_in_changes_between_members_as_percent_of_their_mean_size": 19.9}, "one-shot HSE06 against r²SCAN+rVV10": {"on_each_member's_sign": {"agree": 3, "disagree": 0, "too_close_to_tell": 1}, "on_each_pair's_order": {"agree": 6, "disagree": 0}, "mean_difference": 0.217, "mean_absolute_difference_as_percent_of_the_mean_size": 150.3, "mean_absolute_difference_in_changes_between_members_as_percent_of_their_mean_size": 38.0}}}, {"quantity": "the mean surface stress, in N/m", "methods_and_checks": ["Single points, in VASP unless another code is named, on r²SCAN+rVV10 structures that the learned potential PET-MAD searched, at 0 K with static nuclei. One-shot HSE06 is HSE06's energy and levels on r²SCAN+rVV10's orbitals, without self-consistency. It hasn't been checked against measurements. A search with twice the effort, from another seed, found a lower form, by over 0.02 J/m², in 3 of 34 films with an ending or moved ions that keep their phase. The largest gain was 0.09 J/m², or 8% of their mean surface energy. The records give the forms so found, but a film with no such start may have missed as much."], "members": [{"member": "monoclinic (P2₁/c), (-111)", "r²SCAN+rVV10": 1.36}, {"member": "monoclinic (P2₁/c), (111)", "r²SCAN+rVV10": 2.99}, {"member": "polar orthorhombic (Pca2₁), (111)", "note": "A film that we count as having left this phase is 0.02 J/m² lower in r²SCAN+rVV10. Its faces have over 11 μC/cm² of uncancelled charge."}, {"member": "tetragonal (P4₂/nmc), (101)", "note": "The bare film that its change counts from is only metastable, 0.03 J/m² over one that has left the phase, in r²SCAN+rVV10.", "r²SCAN+rVV10": 3.23}]}]}